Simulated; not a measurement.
{"material": "amorphous SiO₂/largely crystalline HfO₂ with an oxide layer of 50% Gd and 50% Yb", "family": "dipole layers between amorphous silica and largely crystalline hafnia", "design": {"dopant": "Gd", "codopant": "Yb", "share": 50}, "added_cations_1e14_per_cm2": {"Gd": 3.63, "Yb": 3.63}, "method": "Learned potentials made this structure. NEP89 quenched the two films, and PET-MAD relaxed them, and then, with every mass set to 25 u, melted the middle of the stack at 5000 K, held it at 3200 K for 4.5 ps, cooled it to 1400 K in 9 ps and then to 100 K, and relaxed it. r²SCAN in VASP at 420 eV (PAW, Γ point, dipole correction) then relaxed it for up to 12 steps, towards 0.12 eV/Å. Atoms tagged 0 stayed where the potentials put them, and those tagged 2 moved as one body. A threshold shift is the vacuum step of a blank, which is the same stack with a layer of HfO₂, less this stack's. The learned potential is poor for open 4f shells, so it melted Y in place of Gd, and only the DFT relaxation tells the two apart. There Gd is trivalent, with its 4f electrons held in the core, so their levels are left out of the gap. The learned potential is poor for open 4f shells, so it melted Lu in place of Yb, and only the DFT relaxation tells the two apart. There Yb is trivalent, with its 4f electrons held in the core, so their levels are left out of the gap. Our DFT code has no PAW file of Eu, Gd or Yb with 4f in the core, so VASP calculated these cells. The undoped ones are our DFT code's.", "check_against_measurements": "This method missed its check: for six elements, differences between mean shifts were 0.32 V off, where 0.25 was allowed and predicting no change gives 0.44. That supports a large change's direction, and not its size. The other quantities are unchecked. Measured with Gd alone, in other stacks: about −0.35 V from a cap of unknown dose, though +0.11 V without the gate's silicon overlayer (Caraveo-Frescas et al., Applied Physics Letters, 2012). No measured shift was compared for Yb.", "limits": "There is no silicon channel, gate metal or fixed charge, and the layer was put at the interface by hand. The potentials have no explicit long-range electrostatics. PET-MAD's energies favour large dipoles more than r²SCAN's do, so it probably exaggerates differences between layers. The slab's free faces can set its gap. The melt's height is fixed by an assumed volume for each oxide, which the added thickness mostly repeats.", "note": "This is one small glass. Its step scatters from glass to glass by 0.6 to 1.2 V, depending on the layer, so only the mean of many is a prediction. A state's shares are of its weight inside VASP's PAW spheres, and another division would give other shares.", "zero_of_the_shifts": "The blank only adds HfO₂ to HfO₂, which should shift nothing, yet its vacuum step lies 0.26 ± 0.05 V from that of the stack with no layer, for an unknown cause. So the zero of these shifts is unsure by about that much, and those from the blank were mostly more negative than the measured ones.", "threshold_shift_of_all_cells_V": {"mean": -0.424, "standard_error": 0.083, "cells": 128, "mean_from_the_stack_with_no_layer": -0.159}, "r2SCAN": {"vacuum_step_hafnia_less_silica_eV": -1.387, "slab_gap_eV": 3.868, "highest_filled_state_shares": {"Si": 0.0, "O": 0.95, "Hf": 0.05, "Gd": 0.0, "Yb": 0.0}, "lowest_empty_state_shares": {"Si": 0.0, "O": 0.21, "Hf": 0.59, "Gd": 0.14, "Yb": 0.06}, "threshold_shift_V": 0.014, "largest_force_left_eV_per_angstrom": 0.276, "dopants": {"Gd": {"effective_coordination_number": 5.54, "oxygen_bond_angstrom": 2.298, "share_of_its_oxygens_on_Si": 0.27, "share_of_its_oxygens_on_Hf": 0.82}, "Yb": {"effective_coordination_number": 5.13, "oxygen_bond_angstrom": 2.202, "share_of_its_oxygens_on_Si": 0.52, "share_of_its_oxygens_on_Hf": 0.61}}, "Si_O_Si_bridges": 40, "oxygens_on_one_Si": 16, "O_O_bonds": 0}, "structure_from_the_learned_potentials": {"cell_angstrom": [10.5, 10.5, 29.0], "elements": "Si Si Si O Si O Si O O O O Si Si Si Si O O Si O Si Si O O Si O Si O O Si O O Si O Si O Si Si O Si Si Si O O O O O O O O Si O O O O Si O O O O O O O O O O O O O O O O O O Hf Hf O O O O O O O O O Hf O O O O O O O O Hf O O O Hf O Hf O O Hf O Hf Hf Hf O O O Hf O O Hf Hf O O Hf O O Hf Hf O O O Hf Hf O O Hf Hf O Hf O O O O Hf Hf O O Hf O O Gd Yb O O O Yb O O O O O O Gd O Yb Gd O Gd Yb O", "tags": "10111100011101110101110110100110100001000111000001010100100100000101011121111211211122212221211122121122112222222211222211212111121121211212122111111111111111111111", "positions_angstrom": [[2.794, 7.236, 11.208], [4.583, 10.281, 6.18], [5.387, 6.007, 11.111], [4.412, 0.175, 13.693], [3.335, 9.809, 14.623], [4.93, 4.494, 10.766], [7.96, 3.932, 8.566], [3.571, 0.845, 5.422], [2.392, 4.998, 7.684], [8.935, 0.829, 9.813], [5.825, 6.778, 9.762], [7.655, 5.568, 13.256], [2.43, 1.911, 5.939], [1.811, 10.096, 10.342], [4.391, 3.005, 10.531], [3.052, 0.435, 9.769], [4.439, 0.126, 7.783], [1.55, 2.392, 11.511], [9.932, 1.533, 7.438], [9.165, 3.521, 11.512], [5.587, 1.009, 12.794], [4.213, 6.817, 11.962], [4.771, 2.489, 8.961], [0.433, 5.394, 15.701], [2.748, 2.954, 10.55], [3.667, 1.329, 8.584], [3.111, 6.512, 9.789], [2.744, 3.464, 5.511], [8.448, 7.494, 6.737], [8.982, 4.851, 12.529], [9.548, 4.603, 15.506], [3.612, 7.319, 6.467], [1.683, 6.565, 12.161], [7.721, 10.218, 5.998], [0.664, 5.128, 5.818], [2.115, 6.365, 8.516], [6.062, 6.389, 8.206], [8.317, 3.893, 10.175], [2.249, 4.91, 6.059], [8.604, 1.15, 8.292], [9.87, 1.815, 5.834], [1.126, 0.787, 11.279], [0.706, 6.639, 14.7], [9.544, 8.179, 10.772], [9.361, 3.34, 5.497], [0.924, 1.578, 5.37], [7.606, 2.42, 8.107], [9.434, 7.773, 8.015], [8.337, 8.736, 5.696], [10.303, 8.039, 9.348], [4.711, 6.505, 7.345], [0.775, 9.397, 9.299], [7.852, 10.403, 7.611], [4.911, 2.073, 11.755], [9.651, 4.77, 6.241], [9.295, 4.494, 7.813], [0.714, 6.664, 9.287], [6.132, 10.405, 5.653], [3.072, 6.178, 5.411], [2.105, 2.598, 13.015], [4.128, 8.732, 5.881], [7.008, 7.414, 7.431], [8.808, 6.131, 5.906], [6.715, 4.896, 8.195], [2.352, 7.602, 7.477], [8.112, 0.956, 15.848], [8.712, 0.802, 5.255], [2.473, 8.835, 11.155], [2.51, 1.845, 7.566], [6.618, 0.096, 12.012], [6.647, 5.98, 12.087], [0.248, 3.318, 11.206], [8.637, 1.707, 23.672], [4.528, 8.509, 17.774], [0.677, 3.404, 19.58], [1.758, 4.447, 15.422], [2.972, 8.34, 14.176], [8.606, 3.457, 21.717], [6.285, 1.718, 14.127], [7.441, 4.923, 18.989], [0.952, 8.693, 23.745], [0.229, 5.916, 17.26], [4.653, 3.967, 17.641], [2.084, 4.87, 19.183], [4.761, 5.195, 22.201], [8.64, 8.699, 23.681], [8.604, 10.446, 21.725], [9.752, 3.222, 18.138], [5.881, 3.448, 21.905], [3.391, 1.699, 23.684], [8.609, 6.957, 21.716], [9.353, 8.688, 16.433], [0.636, 6.951, 21.916], [4.07, 2.052, 18.006], [3.563, 1.972, 16.112], [2.932, 7.46, 18.53], [3.392, 8.69, 23.672], [7.35, 6.948, 23.298], [1.991, 0.21, 14.874], [10.017, 5.203, 22.203], [7.539, 3.428, 16.714], [8.781, 7.344, 18.779], [7.345, 3.452, 23.298], [3.357, 6.928, 21.724], [6.066, 0.293, 15.618], [5.934, 0.102, 19.48], [10.017, 8.698, 22.214], [3.351, 10.452, 21.727], [3.352, 3.439, 21.718], [3.39, 5.186, 23.678], [10.017, 1.7, 22.21], [0.95, 1.701, 23.74], [0.947, 5.201, 23.736], [7.348, 10.45, 23.306], [7.676, 7.99, 15.71], [5.53, 8.608, 19.758], [0.629, 3.45, 21.919], [2.101, 10.446, 23.315], [6.201, 8.696, 23.729], [0.63, 10.448, 21.932], [3.87, 5.546, 18.692], [8.761, 5.023, 17.62], [6.196, 5.199, 23.727], [3.902, 10.345, 18.599], [8.637, 5.207, 23.668], [9.212, 9.28, 18.422], [5.849, 4.898, 16.156], [8.691, 2.263, 12.434], [6.037, 1.193, 17.619], [2.1, 6.942, 23.308], [8.391, 1.734, 17.688], [10.166, 5.123, 20.083], [4.76, 1.7, 22.207], [7.93, 0.239, 19.095], [6.198, 1.705, 23.73], [4.975, 1.697, 20.057], [0.311, 8.987, 19.633], [4.768, 8.694, 22.205], [1.952, 2.426, 14.947], [5.876, 10.449, 21.921], [7.43, 6.154, 16.449], [2.101, 3.446, 23.306], [5.882, 6.945, 21.907], [5.069, 5.496, 20.143], [1.784, 0.215, 19.842], [8.662, 0.096, 11.708], [9.763, 9.539, 13.346], [2.25, 2.143, 18.837], [6.788, 9.322, 14.6], [7.039, 6.656, 19.932], [6.552, 9.018, 17.208], [5.063, 6.567, 17.344], [0.103, 1.598, 20.202], [4.515, 5.397, 14.896], [8.246, 6.934, 13.915], [0.012, 2.063, 15.037], [0.818, 6.77, 19.247], [7.008, 4.53, 14.295], [2.827, 6.295, 14.065], [10.175, 7.481, 12.806], [4.25, 9.64, 16.015], [10.28, 10.41, 15.28], [8.418, 2.879, 14.634], [10.038, 0.452, 17.559]]}, "structure_after_r2SCAN": {"cell_angstrom": [10.5, 10.5, 29.0], "elements": "Si Si Si O Si O Si O O O O Si Si Si Si O O Si O Si Si O O Si O Si O O Si O O Si O Si O Si Si O Si Si Si O O O O O O O O Si O O O O Si O O O O O O O O O O O O O O O O O O Hf Hf O O O O O O O O O Hf O O O O O O O O Hf O O O Hf O Hf O O Hf O Hf Hf Hf O O O Hf O O Hf Hf O O Hf O O Hf Hf O O O Hf Hf O O Hf Hf O Hf O O O O Hf Hf O O Hf O O Gd Yb O O O Yb O O O O O O Gd O Yb Gd O Gd Yb O", "tags": "10111100011101110101110110100110100001000111000001010100100100000101011121111211211122212221211122121122112222222211222211212111121121211212122111111111111111111111", "positions_angstrom": [[2.836, 7.222, 11.184], [4.583, 10.281, 6.18], [5.424, 5.991, 11.097], [4.461, 0.056, 13.521], [3.41, 9.709, 14.478], [4.93, 4.49, 10.768], [7.96, 3.932, 8.566], [3.571, 0.845, 5.422], [2.392, 4.998, 7.684], [8.97, 0.837, 9.798], [5.844, 6.786, 9.758], [7.705, 5.47, 13.196], [2.43, 1.911, 5.939], [1.834, 10.081, 10.332], [4.408, 2.998, 10.515], [3.076, 0.414, 9.764], [4.439, 0.126, 7.783], [1.561, 2.375, 11.451], [9.932, 1.533, 7.438], [9.193, 3.446, 11.453], [5.63, 0.93, 12.678], [4.256, 6.806, 11.941], [4.771, 2.489, 8.961], [0.478, 5.271, 15.596], [2.766, 2.933, 10.504], [3.667, 1.329, 8.584], [3.143, 6.52, 9.756], [2.744, 3.464, 5.511], [8.448, 7.494, 6.737], [9.037, 4.782, 12.468], [9.595, 4.486, 15.382], [3.612, 7.319, 6.467], [1.735, 6.488, 12.093], [7.721, 10.218, 5.998], [0.664, 5.128, 5.818], [2.115, 6.365, 8.516], [6.062, 6.389, 8.206], [8.303, 3.87, 10.166], [2.249, 4.91, 6.059], [8.604, 1.15, 8.292], [9.87, 1.815, 5.834], [1.151, 0.764, 11.273], [0.774, 6.51, 14.599], [9.527, 8.232, 10.727], [9.361, 3.34, 5.497], [0.924, 1.578, 5.37], [7.606, 2.42, 8.107], [9.434, 7.773, 8.015], [8.337, 8.736, 5.696], [10.316, 8.062, 9.321], [4.711, 6.505, 7.345], [0.8, 9.402, 9.276], [7.852, 10.403, 7.611], [4.937, 2.058, 11.723], [9.651, 4.77, 6.241], [9.295, 4.494, 7.813], [0.721, 6.68, 9.299], [6.132, 10.405, 5.653], [3.072, 6.178, 5.411], [2.106, 2.625, 12.951], [4.128, 8.732, 5.881], [7.008, 7.414, 7.431], [8.808, 6.131, 5.906], [6.715, 4.896, 8.195], [2.352, 7.602, 7.477], [8.194, 0.84, 15.767], [8.712, 0.802, 5.255], [2.472, 8.81, 11.15], [2.51, 1.845, 7.566], [6.643, 0.042, 11.842], [6.7, 5.938, 12.046], [0.266, 3.283, 11.093], [8.609, 1.624, 23.398], [4.55, 8.423, 17.602], [0.733, 3.325, 19.37], [1.823, 4.33, 15.381], [3.009, 8.227, 14.086], [8.579, 3.375, 21.444], [6.361, 1.595, 14.017], [7.421, 4.779, 18.825], [0.924, 8.61, 23.472], [0.258, 5.82, 17.132], [4.648, 3.88, 17.455], [2.11, 4.801, 19.033], [4.733, 5.113, 21.928], [8.612, 8.617, 23.408], [8.576, 10.364, 21.452], [9.811, 3.127, 17.939], [5.853, 3.366, 21.632], [3.363, 1.617, 23.41], [8.582, 6.875, 21.442], [9.355, 8.566, 16.299], [0.609, 6.869, 21.643], [4.1, 1.963, 17.818], [3.691, 1.872, 15.907], [2.928, 7.391, 18.237], [3.364, 8.608, 23.398], [7.323, 6.866, 23.024], [2.081, 0.13, 14.747], [9.989, 5.121, 21.929], [7.576, 3.308, 16.594], [8.725, 7.187, 18.54], [7.317, 3.37, 23.024], [3.33, 6.846, 21.45], [6.144, 0.215, 15.498], [5.919, 0.015, 19.281], [9.989, 8.616, 21.941], [3.323, 10.37, 21.453], [3.324, 3.357, 21.444], [3.362, 5.104, 23.404], [9.99, 1.618, 21.936], [0.922, 1.619, 23.466], [0.92, 5.118, 23.462], [7.32, 10.368, 23.032], [7.679, 7.873, 15.612], [5.482, 8.53, 19.586], [0.601, 3.368, 21.646], [2.074, 10.364, 23.042], [6.174, 8.614, 23.456], [0.602, 10.366, 21.658], [3.854, 5.461, 18.432], [8.806, 4.939, 17.527], [6.168, 5.117, 23.454], [3.927, 10.269, 18.38], [8.61, 5.125, 23.395], [9.096, 9.156, 18.254], [5.938, 4.771, 16.046], [8.754, 2.179, 12.377], [6.049, 1.122, 17.438], [2.072, 6.86, 23.035], [8.449, 1.656, 17.574], [10.136, 5.015, 19.81], [4.732, 1.618, 21.934], [7.905, 0.177, 18.918], [6.17, 1.623, 23.457], [4.98, 1.632, 19.815], [0.13, 8.851, 19.558], [4.74, 8.612, 21.932], [2.013, 2.328, 14.857], [5.848, 10.367, 21.648], [7.487, 6.023, 16.319], [2.073, 3.364, 23.033], [5.855, 6.862, 21.633], [5.014, 5.41, 19.895], [1.659, 0.087, 19.506], [8.694, -0.044, 11.632], [9.81, 9.441, 13.266], [2.227, 2.059, 18.542], [6.828, 9.215, 14.5], [6.942, 6.557, 19.653], [6.627, 8.954, 17.138], [5.189, 6.506, 17.251], [0.072, 1.54, 19.954], [4.597, 5.338, 14.817], [8.286, 6.834, 13.866], [0.086, 1.96, 14.988], [0.837, 6.709, 19.102], [7.059, 4.399, 14.199], [2.882, 6.172, 13.972], [10.208, 7.375, 12.727], [4.344, 9.539, 15.855], [10.378, 10.278, 15.195], [8.488, 2.756, 14.548], [10.116, 0.265, 17.523]]}, "run_times": ["melt and quench of 2 cells with the learned potential PET-MAD, 64 runs (164 atoms): 2,868 to 4,470 s each on 4 vCPUs (AMD EPYC, Intel Xeon).", "r²SCAN relaxation in VASP, 128 runs (164 atoms): 917 to 5,126 s each on 16 vCPUs (AMD EPYC, Intel Xeon).", "HSE06 single point in VASP, 4 runs (164 atoms): 1,371 to 2,022 s each on 16 vCPUs (AMD EPYC, Intel Xeon)."]}